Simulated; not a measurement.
{"formula": "Ba2Y2O5", "space_group": "P4/mmm", "property": "relaxed structure and formation energy", "method": {"name": "r²SCAN", "program": "dft", "known_error": "On oxides and halides in our tests, it missed measured formation enthalpies by 0.07 eV per atom and volumes by 1% on average. Its competing phases and elements may have used any of our builds. Put on one zero, their energies agreed within 0.13 meV per atom in nine of ten, but about one magnetic run in fifty ended in another state."}, "notes": ["A learned potential took the relaxation's first steps, and DFT finished it. No distortion of lower symmetry was looked for, except any that an order of spins or orbitals brings, so the crystal may be unstable against one.", "The hull is built from a list of measured and predicted phases of these elements, in the same method. Most of those were relaxed by a learned potential and then loosely by DFT, which in a few left the potential's cell as it was.", "In our tests the cohesive energies of 22 transition metals missed by 0.4 eV per atom on average, and a compound carries its elements' errors in proportion.", "A label such as Ba1 counts that element's sites, in the structure's order.", "The formation energy is relative to bcc Ba, hcp Y (ferromagnetic in r²SCAN, unlike the real metal; the moments lower that metal by about 40 meV per Y atom) and O₂ molecules.", "The gap in r²SCAN is typically 20 to 30% too narrow, by our tests."], "structure": {"cell": {"a": 4.388, "c": 8.414}, "sites": [["Ba", "1a", 0, 0, 0], ["Ba", "1b", 0, 0, 0.5], ["Y", "2h", 0.5, 0.5, 0.2504], ["O", "1c", 0.5, 0.5, 0], ["O", "4i", 0, 0.5, 0.2917]], "relaxed_in": "r²SCAN", "before_relaxation": {"source": "a calculated one from the Open Quantum Materials Database", "space_group": "P4/mmm", "cell": {"a": 4.389, "c": 8.441}, "sites": [["Ba", "1a", 0, 0, 0], ["Ba", "1b", 0, 0, 0.5], ["Y", "2h", 0.5, 0.5, 0.2501], ["O", "1c", 0.5, 0.5, 0], ["O", "4i", 0, 0.5, 0.2919]]}}, "values": {"formation_energy_eV_per_atom": -3.299, "energy_above_hull_meV_per_atom": 103, "cohesive_energy_eV_per_atom": 6.25, "band_gap_eV": 2.54, "gap_is_direct": true, "least_direct_gap_eV": 2.54, "density_g_per_cm3": 5.46, "volume_Å3_per_atom": 18.0, "magnetic_order": "none", "dimensions_of_bonding": 3, "is_polar": false, "nearest_neighbours_Å": {"Y–O": 2.11, "Ba–O": 2.81}, "neighbours": {"Ba1": "12 O (4 at 3.10 and 8 at 3.29 Å) [BaO₁₂ cuboctahedron]", "Ba2": "8 O at 2.81 Å [BaO₈ cube]", "Y": "5 O (1 at 2.11 and 4 at 2.22 Å) [YO₅ square pyramid]", "O1": "2 Y at 2.11 Å (180° apart) and 4 Ba at 3.10 Å", "O2": "2 Y at 2.22 Å (162° apart) and 4 Ba (2 at 2.81 and 2 at 3.29 Å)"}, "shortest_distances_of_other_pairs_Å": {"Ba–Y": 3.75}, "lowest_mixture_of_other_formulas": [{"formula": "BaY2O4", "space_group": "Pnma", "share_of_atoms": 0.778, "formation_energy_eV_per_atom": -3.585, "structure_is_from": "the Materials Project"}, {"formula": "BaO", "space_group": "Fm-3m", "share_of_atoms": 0.222, "formation_energy_eV_per_atom": -2.759, "structure_is_from": "the Materials Project"}], "energy_above_that_mixture_meV_per_atom": 103}, "notes_on_the_results": {"notes": ["Through its 12 O, Ba1 shares faces with 6 Ba and 8 Y, and corners with 12 Ba. Through its 8 O, Ba2 shares faces with 2 Ba, edges with 4 Ba and 8 Y, and corners with 8 Ba. Through its 5 O, Y shares faces with 4 Ba, edges with 4 Ba, and corners with 5 Y (Y–O–Y 162 to 180°).", "Another structure of this formula, one built by analogy in space group Pbam, lies 52 meV per atom below the crystal. That structure has a formation energy of −3.351 eV per atom and 18.0 Å³ per atom, and is listed with 18 atoms in its primitive cell. On its own mesh of k-points, that structure's gap is 3.3 eV in r²SCAN.", "No moments survive from a start with parallel spins.", "The band gap is direct, at M."]}, "run_times": {"relaxation_and_ground_state": ["The learned potential PET-MAD, first guess at the structure, which DFT may not use (9 atoms): 10 s on 4 vCPUs (AMD EPYC).", "r²SCAN single point, 2 runs (9 atoms): 10 s (216 k-points) and 12 s (64 k-points, spin-polarised) on 4 vCPUs (AMD EPYC).", "r²SCAN relaxation (9 atoms, 64 k-points, 6 steps): 11 s on 4 vCPUs (AMD EPYC).", "r²SCAN single point with band energies, 2 runs (9 atoms, 64 k-points): 5 s (bands at 3 k-points) and 12 s (bands at 55 k-points) on 4 vCPUs (AMD EPYC).", "Together these used 4.0 vCPU-minutes."]}}